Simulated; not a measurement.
{"formula": "AgAlO2", "space_group": "Pna2_1", "property": "point defect", "of": {"defect": "Mg on Al's site"}, "method": {"name": "r²SCAN supercell at one k-point, searched from several starting structures in PBEsol, corrected for its size, and set against HSE06's band edges", "program": "VASP 6.6.1, with our DFT code for the band edges and the permittivity, and pydefect 0.10.1 for the correction", "known_error": "Twenty-four acceptors' levels were 0.26 eV from measured ones on average, and mostly too deep, and localised holes were up to 0.8 eV too deep; formation energies were 0.5 eV off for Schottky and Frenkel pairs, nearly all in halides, and a like calculation of neutral oxygen vacancies was 0.8 eV off."}, "notes": ["Charges from +1 to −1 were calculated, in a supercell of 64 atoms whose images lie 10.3 Å apart. There, at one mean-value k-point, away from Γ, VASP relaxed seven defect structures with PBEsol, and then, with r²SCAN, the best at each charge that the defect held. A relaxation stops, often at its first step in the second functional, once it is predicted to gain under 4 meV more in the first or 8 meV in the second, and that gain is counted. One that runs out of steps may have up to 50 meV left. The size correction (after Kumagai and Oba) uses a static permittivity of 7.6 to 9.8 by axis.", "Only the nearest neighbours are listed, so longer bonds may be left out.", "The remaining notes are on the crystal's structure and ground state.", "A real form can lie above another if it is made at high pressure or temperature. DFT can also misrank two forms, as r²SCAN puts rutile above anatase, and hcp Co above bcc.", "r²SCAN puts Cu's and Ag's filled d levels too high, so such a compound's gap is typically 0.8 to 1.5 eV too narrow, and can close."], "caution": "Some of these results are doubtful; see the notes after them.", "structure": {"cell": {"a": 5.395, "b": 6.97, "c": 5.417}, "sites": [["Ag", "4a", 0.053, 0.135, 0], ["Al", "4a", 0.0643, 0.6245, -0.0002], ["O", "4a", 0.0313, 0.5682, 0.3145], ["O", "4a", 0.1217, 0.1735, 0.4355]], "relaxed_in": "r²SCAN", "starting_structure": "a measured one from the Crystallography Open Database"}, "values": {"host_band_gap_eV": 2.39, "stable_charges": [0, -1], "further_charges_may_be_stable": true, "transition_levels": [{"charges": "0/-1", "above_valence_band_eV": 1.29, "below_conduction_band_eV": 1.09, "kind": "hole localised at the defect"}], "formation_energy_with_fermi_level_at_valence_band_top_eV": {"0": 1.48, "-1": 2.78}, "formation_energy_with_fermi_level_in_mid_gap_eV": 1.48, "growth_for_these_energies": {"chemical_potentials_from_elements_at_0_K_eV": {"Mg": -5.93, "Al": -7.81}, "in_equilibrium_with": ["the phases into which the crystal would decompose, in its place", "solid Al₂O₃ from the Materials Project", "solid Ag₃O from the Materials Project", "solid MgAl₂O₄ from the Materials Project"]}, "unpaired_electrons": {"0": 1, "-1": 0}, "capture_of_a_carrier": {"charge_before": 0, "captures": "electron", "zero_phonon_line_eV": 1.09, "relaxation_energy_eV": 0.96, "mean_phonon_energy_meV": 50, "huang_rhys_factor": null, "classical_barrier_to_nonradiative_capture_eV": 0.0, "emission_peak_if_radiative_eV": null, "emission_width_at_300_K_eV": null}}, "ground_state": {"method": "r²SCAN", "program": "our DFT code", "energy_above_hull_meV_per_atom": 83, "magnetic_order": "none"}, "notes_on_the_results": {"notes": ["Aligned by the mean electrostatic potential, HSE06's valence-band top lies 0.87 eV below r²SCAN's, and its conduction-band bottom 0.27 eV above r²SCAN's, whose gap is 1.25 eV with the supercell's settings. Unless it is said below, a deep level stays put while those edges move, so its depth changes by that edge's shift.", "At the level (0/−1) the hole is localised on a single Ag (one with 4 O neighbours). Its energy is taken from the orbital that it empties, in the distorted cell with that orbital filled, since r²SCAN would spread it out, and moves with the valence-band top from r²SCAN to HSE06. It isn't known whether the defect can turn positive, since no starting structure put a second hole into the first one's distortion.", "At a charge of −1, it has 4 O at 1.92 Å, where Al had 4 O at 1.76 Å. At a charge of 0 the defect has the localised hole. 64% of its orbital is on one Ag, with 24% in all on three O nearby. The Ag's 4 bonds to O, of 2.28 to 2.55 Å, change by between −0.20 and +0.01 Å. The Ag moves 0.25 Å relative to those neighbours.", "By these energies the crystal can't form from O₂ at 1000 K and 1 bar (−1.10 eV for O), so, of the growths that its competing phases allow, the one that needs the least of that gas is taken, whether or not it is the best. These energies put the crystal 24 meV per atom above its competing phases of other formulas, which is within the functional's error, so it is taken as level with them, which narrows the chemical potentials' range or fixes them.", "At a charge of 0 the defect can capture an electron from the conduction-band bottom, which frees 1.09 eV. The atoms then move, by 5.9 amu^½ Å in mass-weighted distance, and give 0.96 eV to phonons, so the emission peaks at 0.13 eV. Of that relaxation, 0.28 eV is the correction for the cell's size, mostly for the ions' polarisation beyond it. The motion and its forces are only those within the cell. By the forces that set off that motion, the phonons' mean energy is 50 meV, and so the Huang–Rhys factor is 19. That makes the band 0.52 eV wide at half its height in the cold, and 0.60 eV at 300 K. The two states' parabolas cross 0.00 eV up, which is the classical barrier to capture without light. Any error in HSE06's gap passes into these energies. Stiff modes rule the phonons' mean energy, and far softer ones the atoms' motion, so that Huang–Rhys factor can't be trusted. By these energies so much of what the capture frees goes to phonons that it would hardly give light, so its peak and width are only for information. In our tests in GaN, this method's emission peaks were 0.15 to 0.9 eV too low.", "By this method a hole also traps itself in the perfect crystal, by 0.63 eV, so no more than the rest of its depth binds it to the defect.", "The remaining notes are on the crystal's structure and ground state.", "The crystal lies 83 meV per atom above another structure of this formula, a measured one (COD 1509232) in space group P6_3/mmc."]}, "run_times": {"this_property": ["Our DFT code, r²SCAN single point (16 atoms, 54 k-points): 9 s on 4 vCPUs (AMD EPYC).", "Our DFT code, HSE06 single point (16 atoms, 90 k-points): 58 s on 16 vCPUs (AMD EPYC).", "Our DFT code, r²SCAN single point with band energies (16 atoms, 108 k-points, bands at 4 k-points): 19 s on 4 vCPUs (AMD EPYC).", "Our DFT code, r²SCAN DFPT Γ-point phonons, permittivity and Born charges with their ground state (16 atoms, 96 k-points, further k-points of its own for the field's response): 84 s on 16 vCPUs (AMD EPYC).", "pydefect, finite-size charge corrections, 14 runs: 2 to 3 s each on 4 vCPUs (AMD EPYC), summing to 33 s.", "Its runs, timed or not, include those on the perfect crystal, and any on an element, but not those behind its hull of competing phases."]}}